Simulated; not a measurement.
{"formula": "Ti4Co5Ni", "space_group": "P4/mmm", "property": "plasma frequency and Fermi velocity", "method": {"name": "r²SCAN", "program": "The DFT code and BoltzTraP2 26.3.1", "known_error": "In our tests on 28 metals, its plasma frequencies missed the measured ones by 13% in the median and were mostly too high, most of all in the magnets Fe and FeSn, at 1.7 and 2.6 times the measured."}, "notes": ["BoltzTraP2 interpolated the bands from 429 irreducible k-points. The sums over the Fermi surface are at 300 K, without spin–orbit coupling. The plasma frequency is Drude's, unscreened. All electrons are taken to have one mean free path λ, which isn't calculated. Correlations that make electrons heavier are left out.", "These are the figures of the magnetic order that is given, and can change much with that order.", "The remaining notes are on the crystal's structure and ground state.", "r²SCAN puts the magnetic metals Cr, Fe and Co too low in energy beside many of their compounds, so one that has been made can seem unstable, most of all where that element is among its competing phases.", "r²SCAN can give a metal moments that are too large, or that the real one lacks, and can choose the wrong order."], "caution": "The crystal's structure or ground state is in some doubt; see the notes after the results.", "structure": {"cell": {"a": 2.989, "c": 14.341}, "sites": [["Ti", "2g", 0, 0, 0.1046], ["Ti", "2g", 0, 0, 0.314], ["Co", "1c", 0.5, 0.5, 0], ["Co", "2h", 0.5, 0.5, 0.2081], ["Co", "2h", 0.5, 0.5, 0.4095], ["Ni", "1b", 0, 0, 0.5]], "relaxed_in": "r²SCAN", "starting_structure": "a calculated one from the Materials Project"}, "values": {"plasma_frequency_eV": 2.57, "rms_fermi_velocity_1e5_m_per_s": 2.52, "resistivity_times_mean_free_path_1e-16_ohm_m2": 20.4, "lowest_plasma_frequency_eV": 1.79, "highest_plasma_frequency_eV": 2.88, "resistivity_times_mean_free_path_along_best_axis_1e-16_ohm_m2": 16.2, "resistivity_times_mean_free_path_along_worst_axis_1e-16_ohm_m2": 43.0, "spin_polarisation_of_current_percent": 34}, "ground_state": {"method": "r²SCAN", "program": "dft", "energy_above_hull_meV_per_atom": 61, "magnetic_order": "ferrimagnetic", "kind_of_order_is_decided_in_this_method": false}, "notes_on_the_results": {"notes": ["The plasma frequency is 2.88 eV in the ab plane and 1.79 along c, with a root mean square of 2.57.", "The resistivity times λ is 16.2 × 10⁻¹⁶ Ω m² in the ab plane and 43.0 along c, with a harmonic mean of 20.4.", "The mean plasma frequency is 2.10 eV for the majority spin and 1.48 eV for the minority spin, which add in squares. In these sums the two spins have 0.28 and 0.23 states per eV and atom, with root-mean-square velocities of 2.79 and 2.16 × 10⁵ m/s. With one relaxation time, the current's spin polarisation is 34%, in favour of the majority spin.", "The remaining notes are on the crystal's structure and ground state.", "The magnetic order is undecided, since the lowest states are too close to rank with confidence.", "In its magnetic order, a distortion shifts atoms by up to 0.03 Å, which is averaged out in the structure that is given."]}, "run_times": {"this_property": ["r²SCAN single point with band energies, 5 runs (10 atoms, 676 k-points, spin-polarised): from 29 s (bands at 77 k-points) to 50 s (bands at 320 k-points) on 16 vCPUs (AMD EPYC), summing to 3.3 min.", "BoltzTraP2, band interpolation and Boltzmann transport, 3 runs (10 atoms, 17 bands): from 4 s (77 irreducible k-points) to 6 s (429 irreducible k-points) on 4 vCPUs, summing to 15 s.", "Together these used 54 vCPU-minutes."]}}